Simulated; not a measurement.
{"formula": "LaHI2", "space_group": "R3m", "property": "relaxed structure and formation energy", "method": {"name": "r²SCAN+rVV10", "program": "our DFT code", "known_error": "On layered crystals in our tests, it missed measured formation enthalpies by 0.08 eV per atom and volumes by 1.9% on average. Its competing phases and elements may have used any of our builds. Put on one zero, their energies agreed within 0.13 meV per atom in nine of ten, but about one magnetic run in fifty ended in another state."}, "notes": ["A learned potential took the relaxation's first steps, and DFT finished it. No distortion of lower symmetry was looked for, except any that an order of spins or orbitals brings, so the crystal may be unstable against one.", "The values with spin–orbit coupling rest on a further run, with no atom moved. All the others leave it out. In our tests on six compounds, our DFT code and VASP differed by 0.01 eV per atom on average in the coupling's effect on the formation energy.", "The hull is built from a list of measured and predicted phases of these elements, in the same method. Most of those were relaxed by a learned potential and then loosely by DFT, which in a few left the potential's cell as it was.", "The formation energy leaves out zero-point energy, which matters with so much hydrogen.", "A label such as I1 counts that element's sites, in the structure's order.", "The formation energy is relative to double hcp La, H₂ molecules and solid I₂.", "The gap of a halide in r²SCAN+rVV10 is typically 25 to 35% too narrow, by our tests.", "With spin–orbit coupling a gap in r²SCAN+rVV10 is usually too narrow, so it needn't be nearer the real one than the gap without."], "structure": {"cell": {"a": 4.214, "c": 23.373}, "sites": [["La", "3a", 0, 0, 0], ["H", "3a", 0, 0, 0.3333], ["I", "3a", 0, 0, 0.5733], ["I", "3a", 0, 0, 0.76]], "relaxed_in": "r²SCAN+rVV10", "before_relaxation": {"source": "a calculated one from the Open Quantum Materials Database", "space_group": "R3m", "cell": {"a": 4.232, "c": 24.714}, "sites": [["La", "3a", 0, 0, 0], ["H", "3a", 0, 0, 0.3334], ["I", "3a", 0, 0, 0.5787], ["I", "3a", 0, 0, 0.7546]]}}, "values": {"formation_energy_eV_per_atom": -1.515, "energy_above_hull_meV_per_atom": 0, "cohesive_energy_eV_per_atom": 3.88, "band_gap_eV": 3.35, "gap_is_direct": false, "least_direct_gap_eV": 3.41, "density_g_per_cm3": 5.46, "volume_Å3_per_atom": 29.96, "magnetic_order": "none", "formation_energy_with_spin_orbit_eV_per_atom": -1.504, "band_gap_with_spin_orbit_eV": 3.22, "least_direct_gap_with_spin_orbit_eV": 3.27, "dimensions_of_bonding": 2, "is_polar": true, "nearest_neighbours_Å": {"La–H": 2.43, "La–I": 3.27}, "neighbours": {"La": "3 H at 2.43 Å and 6 I at 3.27 Å", "H": "3 La at 2.43 Å", "I1": "3 La at 3.27 Å", "I2": "3 La at 3.27 Å"}, "lowest_mixture_of_other_formulas": [{"formula": "LaI3", "space_group": "Cmcm", "share_of_atoms": 0.5, "formation_energy_eV_per_atom": -1.773, "structure_is_from": "the Materials Project"}, {"formula": "LaH2I", "space_group": "P-3m1", "share_of_atoms": 0.5, "formation_energy_eV_per_atom": -1.117, "structure_is_by_analogy": true}], "energy_above_that_mixture_meV_per_atom": -70}, "notes_on_the_results": {"notes": ["Through its 3 H and 6 I, La shares faces with 6 La.", "The strongest bonds, judged by their lengths, form layers, and the shortest contact between those is I–I at 4.20 Å.", "Another structure of this formula, one built by analogy with a form of LaHBr₂, in space group P6_3/mmc, is level with the crystal, and has nearly the same volume.", "No moments survive from a start with parallel spins.", "The band gap is indirect, from a point near k = (0.02, 0.04, 1.43) to Γ. The least direct gap lies at the zone-boundary point k = (0, 0, 1.5). Here k is in the reciprocal axes of the conventional cell."]}, "run_times": {"relaxation_and_ground_state": ["The learned potential PET-MAD, first guess at the structure, which DFT may not use (4 atoms): 14 s on 4 vCPUs (Intel Xeon).", "Our DFT code, r²SCAN+rVV10 single point, 2 runs (4 atoms): 6 s (50 k-points) and 8 s (81 k-points, spin-polarised) on 4 vCPUs (Intel Xeon).", "Our DFT code, r²SCAN+rVV10 relaxation, 2 runs (4 atoms): 13 s (81 k-points, 6 steps) and 13 s (392 k-points, 3 steps) on 4 vCPUs (Intel Xeon).", "Our DFT code, r²SCAN+rVV10 single point with band energies, 4 runs (4 atoms, 100 k-points): from 7 s (bands at 26 k-points) to 9 s (bands at 24 k-points) on 4 vCPUs (Intel Xeon), summing to 32 s.", "Our DFT code, r²SCAN+rVV10+SOC single point with band energies (4 atoms, 50 k-points, bands at 9 k-points): 12 s on 4 vCPUs (Intel Xeon).", "Our DFT code, r²SCAN+rVV10+SOC single point with band energies (4 atoms, 50 k-points, with a search for the band edges over many further k-points): 8 s on 16 vCPUs (Intel Xeon).", "Together these used 8.7 vCPU-minutes."]}}